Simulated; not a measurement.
{"fragment": "SiH3CH2CHCH2", "formula": "SiC3H8", "face": "NiSi(010)", "about": "Part of a network of reactions for the thermal atomic layer deposition of NiSi on itself. The slab was cut from the crystal at rev-vdW-DF2's lattice (a = 5.156, b = 3.364, c = 5.600 Å), and is 6.7 Å thick, with its lowest 40% of atoms held and Ni and Si outermost. In rev-vdW-DF2 its surface energy is 16% above that of the lowest face that was tried, (111), at chemical potentials midway between those of the film's equilibria with its two neighbouring solids. In rev-vdW-DF2's tests of this slab with Cl, CO and an adatom, a finer k-mesh than the energies' moved an energy of adsorption by up to 0.01 eV (0.9%), a wider cell (where the site was the same) by 0.05 eV (3.9%), and more held layers by 0.03 eV (2.3%), where the percentages are of those energies' mean size. Large adsorbates in the wide cell also shift the top atoms sideways, by up to 0.5 Å, which those tests don't cover. ", "method": "Plane-wave PAW DFT. rev-vdW-DF2 made the structures and vibrations, from starts that learned potentials proposed, and r²SCAN+rVV10, optB88-vdW and RPBE are single points on those structures. optB88-vdW is close kin to rev-vdW-DF2, so their agreement shows little, and RPBE has no dispersion, so it binds large fragments too weakly. A star marks what is adsorbed. Each fragment is alone in its cell on a clean face, where a film that grows is crowded and rough. Energies are electronic, with no zero-point energy unless they say so. The slab is Ni40Si40, with its lowest 32 atoms held, in a cell of 1.16 nm² by 22.5 Å, with a dipole correction. Its k-mesh is 2×2 shifted for structures and 3×3 shifted for energies, which are extrapolated from a Gaussian smearing of 0.2 eV. Each energy had a search for lower electronic states. rev-vdW-DF2's also tested for a magnet, and the other methods have spin only where it found one. Free molecules and solids were relaxed in rev-vdW-DF2 too, in cells and meshes of their own, and each method has one cutoff for them and the slab. Atoms count as bonded within 1.22 times the sum of their covalent radii plus 0.1 Å, and hollows of different stacking aren't told apart. Wavenumbers are with the slab held still, so by the reduced mass the stretch of a bond to one of its atoms is too low, by up to about half where that atom is much the lighter.", "search": "The learned potential PET-MAD relaxed 112 starts, which were made by bringing the free molecule down onto the face, and as that could put its centre on the slab, 48 more that were docked. It then tried 64 changes to the lowest. Another learned potential relaxed 144 more starts. DFT relaxed 3 of the proposed structures.", "known_errors": ["Against 9 binding energies of H, O and small molecules on Ru, Rh and Ir, derived from measurements, the mean absolute error was 0.33 eV (29% of the mean size) in rev-vdW-DF2, 0.49 (43%) in r²SCAN+rVV10, 0.33 (29%) in optB88-vdW and 0.29 (25%) in RPBE. In rev-vdW-DF2, all of them were too strong. RPBE's error is mostly that of NH₃ and two alkanes, which it binds too weakly or not at all. In rev-vdW-DF2, 7 differences between them of over 0.2 eV (0.61 on average) were 25% off, and 100% had the right sign. So rev-vdW-DF2 missed our pass mark (0.2 eV and 25%, with differences under 50% off and 85% right in sign). Trends between faces are barely tested. No measured case had a halogen, a precursor or a large ligand, or was on Mo or a compound.", "A random 75 early fragments were searched again, about three times as hard and from another seed. In rev-vdW-DF2 that found a state over 0.1 eV lower (3% of a mean formation energy) in 6 of them, by at most 0.8 eV. The larger ones among them had had about 50 to 65 starts on PET-MAD, where later ones have 112."], "first_starts_that_became_something_else_on_PET-MAD": {"SiH2CH2CHCH2* + H*": 1}, "adsorption_energy_eV": {"reaction": "SiH3CH2CHCH2(g) → SiH3CH2CHCH2*", "rev-vdW-DF2": -2.68, "r²SCAN+rVV10": -3.19, "optB88-vdW": -2.5, "RPBE": -1.39, "range": "1.80 eV, 74% of their mean size (0.69 eV without RPBE)", "signs": "agree"}, "formation_energy_eV": {"reaction": "3 CH4(g) + SiH4(g) → SiH3CH2CHCH2* + 4 H2(g)", "rev-vdW-DF2": 0.36, "r²SCAN+rVV10": 0.21, "optB88-vdW": 0.5, "RPBE": 1.98, "range": "1.77 eV, 232% of their mean size (0.29 eV without RPBE)", "signs": "agree"}, "desorption": {"about": "Whole, by detailed balance with an ideal gas, assuming that every collision sticks with no barrier, on 15 sites a nm². It may react sooner. The adsorbate's atoms vibrate harmonically on a rigid slab, with imaginary modes and those under 50 cm⁻¹ raised to that, which understates the entropy of what is loosely bound.", "°C": [200, 300, 400], "rev-vdW-DF2_zero_point_change_on_adsorbing_eV": 0.01, "free_energy_of_adsorption_at_10_Pa_eV": {"rev-vdW-DF2": [-1.17, -0.85, -0.53], "r²SCAN+rVV10": [-1.67, -1.35, -1.03], "optB88-vdW": [-0.99, -0.67, -0.35], "RPBE": [0.13, 0.45, 0.77]}, "log10_rate_constant_per_s": {"rev-vdW-DF2": [-8.5, -3.5, 0.0], "r²SCAN+rVV10": [-13.9, -8.0, -3.8], "optB88-vdW": [-6.5, -1.9, 1.3], "RPBE": [5.3, 7.9, 9.7], "range": [19.2, 15.9, 13.5], "range_without_RPBE": [7.4, 6.1, 5.1]}}, "in_rev-vdW-DF2": {"bonded": "C to 1 Si (×2); Si to 2 Ni and 1 Si; H to 1 Ni (×2)", "bonds_to_the_slab_Å": {"C1–Si(s)": [1.94], "C4–Si(s)": [1.94], "Si9–Ni(s)": [2.29, 2.4], "Si9–Si(s)": [2.84], "H10–Ni(s)": [1.61], "H11–Ni(s)": [1.58]}, "own_bonds_Å": {"C1–C4": 1.54, "C4–C6": 1.55, "C6–Si9": 1.9, "Si9–H10": 1.69, "Si9–H11": 1.74, "Si9–H12": 1.5}, "bader_charge_e": -1.19, "bader_charges_e": {"C1": -0.62, "C4": -0.59, "C6": -0.66, "Si9": 2.19}, "work_function_eV": {"clean": 5.01, "with_it": 4.5}, "d_band_centre_of_the_bonded_atoms_when_clean_eV": -1.77, "largest_move_of_a_slab_atom_Å": 0.27, "wavenumbers_cm-1": "113 168 180 196 271 319 346 415 481 524 578 638 696 707 733 747 898 969 986 992 1058 1094 1149 1171 1187 1247 1381 1386 1484 1587 2133 2883 2905 2939 2956 2988", "poses_and_their_eV_above_it_on_the_structures_mesh": [["C to 1 Si (×2); Si to 2 Ni and 1 Si; H to 1 Ni (×2)", 0.0], ["C to 1 Si (×2); Si to 2 Ni; H to 1 Ni (×2)", 0.25], ["C to 1 Si (×2); Si to 2 Ni; H to 1 Ni (×2)", 0.28]], "structure_Å": "C1 0.00 0.00 1.73; H2 -0.93 -0.59 1.80; H3 0.63 -0.28 2.59; C4 -0.32 1.51 1.77; H5 0.63 2.07 1.88; C6 -1.31 1.92 2.89; H7 -0.89 2.72 3.51; H8 -1.53 1.07 3.55; Si9 -2.92 2.56 2.09; H10 -3.67 1.11 1.65; H11 -2.27 4.11 1.63; H12 -3.94 3.01 3.07; Si(s) 0.93 -0.40 0.08; Si(s) -1.01 2.07 0.04; Ni(s) -3.28 1.26 0.10; Ni(s) -2.66 3.74 0.14"}, "run_times": ["a search for a fragment's poses with the learned potential PET-MAD (92 atoms): 1,498 s on 16 vCPUs (Intel Xeon).", "relaxations with a learned potential, and not DFT (92 atoms): 18 s on one shared H100.", "rev-vdW-DF2 relaxation of a slab, 4 runs (80 to 92 atoms): 40 to 222 s each on 16 vCPUs (AMD EPYC, Intel Xeon).", "rev-vdW-DF2 single point on a slab, with a search for lower electronic states, 3 runs (80 to 92 atoms): 25 to 288 s each on 16 vCPUs (AMD EPYC, Intel Xeon).", "r²SCAN+rVV10 single point on a slab, with a search for lower electronic states, 2 runs (80 to 92 atoms): 193 to 243 s each on 16 vCPUs (Intel Xeon).", "optB88-vdW single point on a slab, with a search for lower electronic states, 2 runs (80 to 92 atoms): 48 to 98 s each on 16 vCPUs (Intel Xeon).", "RPBE single point on a slab, with a search for lower electronic states, 2 runs (80 to 92 atoms): 28 to 56 s each on 16 vCPUs (AMD EPYC).", "rev-vdW-DF2 force constants of an adsorbate by finite differences in the DFT code, 2 runs (92 atoms): 683 to 1,019 s each on 16 vCPUs (AMD EPYC, Intel Xeon)."]}